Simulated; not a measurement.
{"formula": "Hg5Te4S", "space_group": "R3m", "property": "Seebeck coefficient against doping and temperature", "of": {"carriers": "electrons"}, "method": {"name": "Boltzmann equation at a constant relaxation time, on r²SCAN's bands with spin–orbit coupling and without rVV10", "program": "The DFT code and BoltzTraP2 26.3.1", "known_error": "In our tests on six undoped semimetals at 300 K, it had the wrong sign in four, and missed the measured coefficients by 9 to 177 μV/K. In later tests with the DFT code on ScAs and WSi₂, whose bands overlap by over 1 eV, it had the right signs, and missed their small coefficients by up to 7 μV/K. In our tests on 18 doped crystals with gaps under 1 eV in r²SCAN, it missed 76 measured coefficients by 24 μV/K in the median, and nine in ten by under 100. Our checks add no k-points between the lines that a note describes, so a value can occasionally be off by several times what they show, above all where many bands cross near an edge, as in a supercell."}, "notes": ["The undoped values hang on the gap, and the coefficient above all on the assumption that electrons and holes have the same relaxation time.", "Each mass is that of one parabolic band with as many electrons and the same conductivity or Seebeck coefficient. Those are of the electrons alone, and count the undoped crystal's own among them.", "The values without an axis are for grains of all orientations side by side.", "While one sign of carrier conducts, the coefficient depends on how the relaxation time changes with energy, and not on its length. The second set of values has scattering in proportion to the density of states, which in doped crystals missed measurements by more, nearly always falling short, and sometimes had the wrong sign.", "The highest power factor is sought among the dopings of 10¹⁷ to 10²¹ per cm³ that give the coefficient the carriers' own sign, and leave the Fermi level within 0.5 eV of the gap.", "Doping only moves the Fermi level in the static crystal's bands, which is crude at 10²¹ per cm³. Phonon drag and polarons are left out, and whether the crystal can be so doped or so heated isn't calculated."], "caution": "Some of these results are doubtful; see the notes after them.", "values": {"net_doping_per_cm3": [1e+18, 1e+19, 1e+20, 1e+21], "seebeck_coefficient_microvolt_per_K": {"300 K": [-4, -120, -83, null], "600 K": [-9, -42, -111, null], "900 K": [-5, -21, -99, null]}, "seebeck_coefficient_with_scattering_by_density_of_states_microvolt_per_K": {"300 K": [65, 29, -89, null], "600 K": [-19, -35, -100, null], "900 K": [-59, -66, -96, null]}, "seebeck_coefficient_by_axis_microvolt_per_K": {"a": {"300 K": [8, -114, -87, null], "600 K": [-1, -35, -114, null], "900 K": [-1, -17, -101, null]}, "c": {"300 K": [-68, -148, -67, null], "600 K": [-58, -82, -93, null], "900 K": [-32, -44, -88, null]}}, "conductivity_over_relaxation_time_1e18_per_ohm_m_s": {"300 K": [0.66, 0.76, 4.7, null], "600 K": [2.0, 2.1, 4.9, null], "900 K": [3.8, 3.8, 5.7, null]}, "conductivity_over_relaxation_time_by_axis_1e18_per_ohm_m_s": {"a": {"300 K": [0.83, 0.93, 5.9, null], "600 K": [2.6, 2.7, 6.3, null], "900 K": [4.9, 5.0, 7.4, null]}, "c": {"300 K": [0.31, 0.42, 2.3, null], "600 K": [0.82, 0.88, 2.2, null], "900 K": [1.4, 1.5, 2.3, null]}}, "undoped_seebeck_coefficient_microvolt_per_K": {"300 K": 12, "600 K": -5, "900 K": -3}, "undoped_seebeck_coefficient_with_scattering_by_density_of_states_microvolt_per_K": {"300 K": 65, "600 K": -18, "900 K": -58}, "undoped_seebeck_coefficient_by_axis_microvolt_per_K": {"a": {"300 K": 23, "600 K": 3, "900 K": 1}, "c": {"300 K": -54, "600 K": -55, "900 K": -31}}, "undoped_conductivity_over_relaxation_time_1e18_per_ohm_m_s": {"300 K": 0.67, "600 K": 2.0, "900 K": 3.8}, "undoped_conductivity_over_relaxation_time_by_axis_1e18_per_ohm_m_s": {"a": {"300 K": 0.85, "600 K": 2.6, "900 K": 4.9}, "c": {"300 K": 0.31, "600 K": 0.82, "900 K": 1.4}}, "undoped_carriers_of_each_sign_per_cm3": {"300 K": 5.1e+18, "600 K": 2.1e+19, "900 K": 4.3e+19}, "fermi_level_above_the_conduction_band_bottom_eV": {"300 K": [-0.04, -0.02, 0.08, null], "600 K": [-0.05, -0.03, 0.08, null], "900 K": [-0.04, -0.03, 0.07, null]}, "conductivity_mass_in_electron_masses": {"300 K": [0.63, 0.63, 0.6, null], "600 K": [0.61, 0.61, 0.6, null], "900 K": [0.61, 0.61, 0.61, null]}, "seebeck_mass_in_electron_masses": {"300 K": [0.89, 0.88, 0.64, null], "600 K": [0.64, 0.63, 0.52, null], "900 K": [0.51, 0.5, 0.45, null]}, "highest_power_factor_over_relaxation_time_1e10_W_per_m_K2_s": {"300 K": 4.3, "600 K": 6.0, "900 K": null}, "doping_at_that_power_factor_per_cm3": {"300 K": 5e+19, "600 K": 1e+20, "900 K": null}, "seebeck_coefficient_at_that_power_factor_microvolt_per_K": {"300 K": -131, "600 K": -111, "900 K": null}, "with_a_coefficient_of_at_least_100_microvolt_per_K": {"highest_power_factor_over_relaxation_time_1e10_W_per_m_K2_s": {"900 K": 6.4}, "doping_at_that_power_factor_per_cm3": {"900 K": 1e+20}, "seebeck_coefficient_at_that_power_factor_microvolt_per_K": {"900 K": -100}}, "gap_of_these_bands_eV": 0.03}, "structure": {"cell": {"a": 4.53, "c": 55.433}, "sites": [["Hg", "3a", 0, 0, 0], ["Hg", "3a", 0, 0, 0.1949], ["Hg", "3a", 0, 0, 0.3904], ["Hg", "3a", 0, 0, 0.5973], ["Hg", "3a", 0, 0, 0.7925], ["Te", "3a", 0, 0, 0.1443], ["Te", "3a", 0, 0, 0.5467], ["Te", "3a", 0, 0, 0.742], ["Te", "3a", 0, 0, 0.9489], ["S", "3a", 0, 0, 0.3444]], "relaxed_in": "r²SCAN+rVV10", "starting_structure": "a calculated one from the Alexandria database"}, "ground_state": {"method": "r²SCAN+rVV10", "program": "dft", "energy_above_hull_meV_per_atom": 34, "magnetic_order": "none"}, "notes_on_the_results": {"notes": ["The undoped crystal's own electrons and holes change the coefficient by 10 μV/K or more up to 10¹⁹ per cm³ at 300 K, up to 10²⁰ at 600 K and up to 10²⁰ at 900 K, and the second set's often at heavier doping and lower temperature too. Those values hang on the gap, and on giving electrons and holes the same relaxation time. r²SCAN usually makes a gap too narrow.", "The bands have a gap of 0.03 eV, against a gap or overlap of under 0.05 eV without spin–orbit coupling. A narrow gap or an overlap can change much with the method, and these results with it.", "The sums count the calculated bands' states within 1.2 eV of the band edges, with BoltzTraP2's limit on the Fermi function's argument (fd._FD_XMAX) set to 60. For the second set, our script finds the mean squared velocity at each energy in bins of 0.005 meV, on up to eight randomly shifted k-meshes.", "BoltzTraP2 interpolated the bands from 245 k-points that symmetry leaves distinct, and misses further points near the edges by about 3 meV. The crystal's lattice planes lie up to 18.5 Å apart, so each k-point near a band edge was put on a line of 16 across the zone, at right angles to those planes. As a check, the sums were repeated with lines of half as many, and with a Fourier series that is smoother from one line to the next, and on a coarser mesh of the interpolated bands, each time with other random shifts. That changes the given tables of Seebeck coefficients and conductivities by 3% or less, with a coefficient's size taken as at least 86 μV/K and at most 500. Any that it changes by over 5%, or doesn't give, is null, as is an axis's coefficient wherever its conductivity is. So is any mass or power factor that rests on one, or itself changes by over 10%, or whose best doping isn't settled.", "If the real crystal has a gap, even HSE06 may leave it too narrow or closed, since the structure was relaxed without one, which can move the bonds that set it.", "A null Seebeck coefficient at one doping is where the Fermi level would lie over 0.5 eV beyond the gap, which wasn't calculated.", "The remaining notes are on the crystal's structure and ground state.", "The ground state's bands, in r²SCAN+rVV10, touch or overlap only slightly, and that functional can close a real gap."]}, "run_times": {"this_property": ["r²SCAN single point, 2 runs (10 atoms): 11 s (25 k-points) and 34 s (289 k-points) on 4 vCPUs.", "r²SCAN single point with band energies, 2 runs (10 atoms, 169 k-points): 26 s (bands at 88 k-points) and 31 s (bands at 267 k-points) on 16 vCPUs (AMD EPYC).", "r²SCAN single point with band energies, 2 runs (10 atoms, 169 k-points): 23 s (bands at 10 k-points) and 25 s (bands at 7 k-points) on 4 vCPUs (AMD EPYC).", "r²SCAN+SOC single point with band energies, 5 runs (10 atoms, 196 k-points): from 37 s (bands at 20 k-points) to 2.9 min (bands at 165 k-points) on 16 vCPUs, summing to 6.1 min.", "BoltzTraP2, band interpolation and Boltzmann transport, 4 runs (10 atoms, 26 bands): from 38 s (141 irreducible k-points) to 64 s (245 irreducible k-points) on 4 vCPUs (AMD EPYC), summing to 3.2 min.", "Together these used 2.2 vCPU-hours."]}}